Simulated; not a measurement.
{"formula": "NiFe(BO3)2", "space_group": "R-3", "property": "optical response and colour of a metal", "method": {"name": "r²SCAN+U (U = 2.4 eV on Ni and 2.5 eV on Fe)", "program": "dft", "known_error": "In our tests on 21 metals, its reflectance near 633 nm missed the measured one by 4 percentage points in the median, but by 19 to 28 in copper, TiN and AuAl₂, and in an earlier test by 38 in VN."}, "notes": ["The spectrum is that of independent particles, without local fields or spin–orbit coupling. The free electrons' damping isn't calculated, but taken as 0.1 eV. The transitions between bands are smeared by 0.1 eV, and their lifetimes, which would smooth peaks and dips, are left out.", "A reflectance is a flat surface's at normal incidence, and the colour is that of its mirror reflection in daylight. They and ε are means over polarisations. The film is free-standing and has that mean ε, and the sunlight is AM1.5G. The sphere is far smaller than the wavelength, and a value for a range is a mean over photon energy. The dip is the lowest clear local minimum from 390 to 750 nm, and its place is only rough.", "These are the figures of the magnetic order that is given, and can change much with that order. The plasma energy and colour can be far off if the moments are false.", "The lowest plasmon is taken as the first energy at which ε₁ rises through zero with an ε₂ under 2, or under 5 if that zero is sharp.", "The remaining notes are on the crystal's structure and ground state.", "r²SCAN+U can choose the wrong magnetic order, or give one to a crystal that really has none."], "caution": "The crystal's structure or ground state is in some doubt; see the notes after the results.", "values": {"unscreened_plasma_energy_of_free_electrons_eV": 2.04, "least_unscreened_plasma_energy_over_polarisations_eV": 1.77, "polarisation_of_plasmon_and_onset": "across c", "lowest_plasmon_eV": null, "interband_onset_eV": null, "reflectance_percent": {"450 nm": 15, "550 nm": 10, "633 nm": 10, "650 nm": 10}, "permittivity_at_633_nm": {"ε1": 2.2, "ε2": 1.7}, "dip_in_reflectance": {"wavelength_nm": 580, "reflectance_percent": 9}, "interband_ε2": {"0.5 eV": 8.1, "0.75 eV": 6.2, "1 eV": 5.1, "1.25 eV": 2.8, "1.5 eV": 2.6, "2 eV": 1.6, "3 eV": 2.6, "5 eV": 2.4}, "colour_CIELAB": {"L*": 38, "a*": 5, "b*": -13, "C*": 14}, "sunlight_absorbed_by_an_opaque_piece_percent": 79, "daylight_through_a_10_nm_film_percent": 85, "width_of_hyperbolic_range_eV": 0.0, "absorption_of_a_small_sphere_in_water_um2_per_um3": {"400 to 700 nm": 9.9, "700 to 1350 nm": 16}, "mean_interband_ε2_from_800_to_2500_nm": 4.6}, "structure": {"cell": {"a": 4.598, "c": 14.407}, "sites": [["Ni", "3a", 0, 0, 0], ["Fe", "3b", 0, 0, 0.5], ["B", "6c", 0, 0, 0.2499], ["O", "18f", 0.0031, 0.3001, 0.2495]], "relaxed_in": "r²SCAN+U (U = 2.4 eV on Ni and 2.5 eV on Fe)", "starting_structure": "a calculated one from the Open Quantum Materials Database"}, "ground_state": {"method": "r²SCAN+U", "program": "dft", "energy_above_hull_meV_per_atom": 51, "magnetic_order": "ferromagnetic"}, "notes_on_the_results": {"notes": ["The free electrons' plasma energy is 2.04 eV (2.2 across c and 1.8 along c). The plasmon is given for light polarised across c, where the crystal conducts best. That polarisation's ε₁ first rises through zero at 1.30 eV, but with an ε₂ of 3.1 that is too damped to count as a plasmon. With such a loss a zero counts only if its width is under a fifth of its energy, and this one's width is 0.66 eV. That polarisation has no plasmon up to 24 eV.", "Up to 8 eV, the mean ε₂ of the transitions between bands has local peaks of 2.6 at 3.0 eV and 2.9 at 5.3 eV. For light polarised across c, the ε₂ of the transitions between bands is already over 1 at 0.3 eV, the lowest energy that is looked at, so no onset is given.", "At 633 nm, depending on the polarisation, it reflects 12% across c and 6% along c, a contrast of 6 points.", "Between 0.5 and 5 eV, a small sphere of it in water absorbs with its most prominent peak at 1.16 eV, where its cross-section for each volume is 23 μm² per μm³ and ε is −1.7 + 3.8i for the polarisation that absorbs most. The sphere's plasmon needs ε₁ near −3.5 and a small ε₂.", "From 0.94 eV to 1.29 eV, ε₁ is negative for one polarisation and positive for another. But to count as hyperbolic it has to be larger in size than ε₂ in both, and no such range is 0.05 eV wide. Within that stretch it comes nearest at 1.22 eV, where ε is −0.88 + 3.3i across c and 0.68 + 2.8i along c.", "The remaining notes are on the crystal's structure and ground state.", "The Fe ions lie on a symmetry axis and, by a rough count from the net moment, may have their d level partly filled, and no run started from a Jahn–Teller distortion that alternates from ion to ion. So r²SCAN+U could have missed a gap that needs such a distortion, or an order of the orbitals or charges.", "The crystal comes out as a metal with its U, which suits insulators: a U favours moments, and an order of charges or orbitals that would open a gap can be missed."]}, "run_times": {"this_property": ["r²SCAN+U single point with independent-particle optics (10 atoms, 1,600 k-points, 42 empty bands, spin-polarised): 15 min on 16 vCPUs (AMD EPYC)."]}}